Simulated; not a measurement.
{"formula": "Ni2GeSi", "space_group": "Pmc2_1", "property": "surface energy and work function", "of": {"face": "(1 1 0)", "termination": "GeSi, with 2 Ni at 0.80 Å beneath it as cut"}, "method": {"name": "r²SCAN on a slab", "program": "dft", "known_error": "In our r²SCAN tests, work functions were 0.2 eV too low on average and up to 0.7 (37 faces of 16 crystals), and five elements' mean surface energies within 21% of measurement; compounds' are untested."}, "notes": ["The slab has no spin, so any moment that Ni would take up at the face is left out.", "The surface stress is rough: in our test on one face of a metal, it went from 0.8 to 1.9 N/m with the mesh and the thickness.", "The cut breaks 11.6 Ni–Ge (2.35 to 2.43 Å), 11.6 Ni–Si (2.35 to 2.40 Å), 5.8 Ge–Si (2.74 Å) and 5.8 Ni–Ni (2.75 Å) bonds per nm², for the two new faces together.", "The slab is bare and stoichiometric. A learned potential (PET-OMat) chose its cut and starting positions, from which r²SCAN relaxed it. A reconstruction may have been missed, and no other thickness was tried."], "values": {"surface_energy_J_per_m2": 1.46, "work_function_eV": 4.76, "tensile_surface_stress_averaged_over_directions_N_per_m": 0.2, "outer_atoms_move_out_from_slab_middle_A": {"Ge": 0.04, "Si": -0.26}}, "structure": {"cell": {"a": 3.388, "b": 5.701, "c": 5.218}, "sites": [["Ni", "2a", 0, 0.057, 0], ["Ni", "2b", 0.5, 0.4369, 0.0117], ["Ge", "2a", 0, 0.3334, 0.3251], ["Si", "2b", 0.5, 0.1645, 0.6952]], "relaxed_in": "r²SCAN", "starting_structure": "a calculated one from the Open Quantum Materials Database", "slab": {"atoms": 32, "thickness_A": 11.6, "surface_cell": {"a": 5.22, "b": 6.63, "gamma": 90.0}}}, "ground_state": {"method": "r²SCAN", "program": "dft", "energy_above_hull_meV_per_atom": 47, "magnetic_order": "none"}, "notes_on_the_results": {"notes": ["The remaining notes are on the crystal's structure and ground state.", "Another structure of this formula, one from OQMD in space group Pmn2_1, lies 11 meV per atom below the crystal."]}, "run_times": {"this_property": ["The learned potential PET-OMat, first guess at the structure, which DFT may not use (8 atoms): 10 s on 4 vCPUs (AMD EPYC).", "The learned potential PET-OMat, screening and relaxations of candidate slabs, 3 runs (at most 112 atoms): from 59 s (1 face) to 5.3 min (14 faces) on 16 vCPUs (AMD EPYC), summing to 7.3 min.", "r²SCAN relaxation in a fixed cell, 4 runs (cell with vacuum): from 34 s (24 atoms, 55 k-points, 5 steps) to 2.8 min (48 atoms, 30 k-points, 12 steps) on 16 vCPUs (AMD EPYC), summing to 6.1 min.", "r²SCAN single point, 8 runs: from 19 s (8 atoms, 1,904 k-points) to 2.3 min (48 atoms, 88 k-points, cell with vacuum) on 16 vCPUs (AMD EPYC), summing to 7.4 min.", "Together these used 5.6 vCPU-hours.", "These runs were for 4 cuts of its faces together."]}}